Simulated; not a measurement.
{"formula": "Nb5Rh4Au", "space_group": "P4/mmm", "property": "electric field gradients and quadrupole couplings", "method": {"name": "r²SCAN", "program": "dft", "known_error": "These runs use's own PAW data, which differ from the ground state's."}, "notes": ["The gradients are for atoms at rest. Vzz is the tensor's principal value of largest size. A coupling is the size of eQVzz/h, for the isotope's tabulated quadrupole moment Q (Stone, IAEA, INDC(NDS)-0833, 2021). A site's number counts its element's sites in the structure's order.", "Spin–orbit coupling is left out, which can move the gradients at and beside Au. In our tests it moved some heavy elements' by next to nothing, and Bi's in Bi₂Se₃ by over half."], "values": {"sites": {"Nb1": {"Vzz_1e21_V_per_m2": -1.11, "asymmetry": 0.0, "isotope": "93Nb", "quadrupole_coupling_size_MHz": 8.56, "highest_NQR_line_MHz": 1.43}, "Nb2": {"Vzz_1e21_V_per_m2": -2.15, "asymmetry": 0.0, "isotope": "93Nb", "quadrupole_coupling_size_MHz": 16.6, "highest_NQR_line_MHz": 2.77}, "Nb3": {"Vzz_1e21_V_per_m2": 0.99, "asymmetry": 0.0, "isotope": "93Nb", "quadrupole_coupling_size_MHz": 7.63, "highest_NQR_line_MHz": 1.27}, "Rh1": {"Vzz_1e21_V_per_m2": 3.88, "asymmetry": 0.0}, "Rh2": {"Vzz_1e21_V_per_m2": 1.93, "asymmetry": 0.0}, "Au": {"Vzz_1e21_V_per_m2": -20.1, "asymmetry": 0.0, "Vzz_axis": "along c", "isotope": "197Au", "quadrupole_coupling_size_MHz": 266, "highest_NQR_line_MHz": 133}}}, "structure": {"cell": {"a": 2.844, "c": 19.733}, "sites": [["Nb", "1a", 0, 0, 0], ["Nb", "2g", 0, 0, 0.1955], ["Nb", "2g", 0, 0, 0.3899], ["Rh", "2h", 0.5, 0.5, 0.0972], ["Rh", "2h", 0.5, 0.5, 0.2935], ["Au", "1d", 0.5, 0.5, 0.5]], "relaxed_in": "r²SCAN", "starting_structure": "a calculated one from the Alexandria database"}, "ground_state": {"method": "r²SCAN", "program": "dft", "energy_above_hull_meV_per_atom": 7, "magnetic_order": "none"}, "notes_on_the_results": {"notes": ["By Löwdin's projections in the DFT code, Au's d orbitals hold 9.55 electrons, and dxy + dx²−y² − (dxz + dyz)/2 − dz² is +0.05, with z along the axis of Vzz. These counts move charge from anions to cations, so they compare only between sites with like neighbours, and to about 0.03 electron. A positive imbalance makes Vzz more positive, but uneven p orbitals, which aren't counted, often outweigh it.", "The gradient at Au is less sure than the known error says. Those of linear gold(I) were 11 to 38% too small, and those of square-planar gold(III) up to 1.9 mm/s off, most of all where the measured one is near zero.", "At Nb1, Nb2, Nb3, Rh1 and Rh2, a coarser mesh of k-points may change the gradient by up to a quarter, or by 0.04 × 10²¹ V/m² where it is small."]}, "run_times": {"this_property": ["r²SCAN single point with electric field gradients (10 atoms, 2,400 k-points): 2.3 min on 4 vCPUs (Intel Xeon).", "r²SCAN single point with electric field gradients on a coarser k-mesh as a check (10 atoms, 1,156 k-points): 40 s on 4 vCPUs (Intel Xeon).", "r²SCAN single point (10 atoms, 576 k-points): 28 s on 4 vCPUs (AMD EPYC).", "Together these used 14 vCPU-minutes."]}}